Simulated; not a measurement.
{"formula": "HgSnS", "space_group": "P2_1/m", "property": "surface energy and work function", "of": {"face": "(1 0 0)", "termination": "Hg, with Sn at 1.01 Å beneath it as cut"}, "method": {"name": "r²SCAN+rVV10 on a slab", "program": "dft", "known_error": "In our r²SCAN tests, work functions were 0.2 eV too low on average and up to 0.7 (37 faces of 16 crystals), and five elements' mean surface energies within 21% of measurement; compounds' are untested."}, "notes": ["The surface stress is rough: in our test on one face of a metal, it went from 0.8 to 1.9 N/m with the mesh and the thickness.", "The cut breaks 14.2 Hg–Sn (3.33 Å) and 7.1 Hg–Hg (3.05 Å) bonds per nm², for the two new faces together.", "The slab is bare and stoichiometric. A learned potential (PET-OMat) chose its cut and starting positions, from which r²SCAN+rVV10 relaxed it. A reconstruction may have been missed, and no other thickness was tried.", "The values leave out spin–orbit coupling."], "caution": "Some of these results are doubtful; see the notes after them.", "values": {"surface_energy_J_per_m2": 0.34, "work_function_eV": null, "tensile_surface_stress_averaged_over_directions_N_per_m": 0.5, "outer_atoms_move_out_from_slab_middle_A": {"Hg": -0.07}}, "structure": {"cell": {"a": 6.29, "b": 3.923, "c": 7.184, "beta": 112.18}, "sites": [["Hg", "2e", 0.072, 0.25, 0.3725], ["Sn", "2e", 0.2454, 0.25, 0.005], ["S", "2e", 0.5005, 0.25, 0.7837]], "relaxed_in": "r²SCAN+rVV10", "starting_structure": "a calculated one from the Alexandria database", "slab": {"atoms": 18, "thickness_A": 17.5, "surface_cell": {"a": 3.92, "b": 7.18, "gamma": 90.0}}}, "ground_state": {"method": "r²SCAN+rVV10", "program": "dft", "energy_above_hull_meV_per_atom": 92, "magnetic_order": "none"}, "notes_on_the_results": {"notes": ["The crystal has next to no gap, but the slab has one of 0.21 eV, and its Fermi level is taken at the middle of that. So its levels are unreliable, and aren't given as values.", "The atoms of so soft a crystal can stay where the learned potential left them, with forces under the limit, so the outer atoms' moves are unsure.", "Another cut of this face gives 0.27 J/m², as the mean of its two sides.", "Another cut of this face gives 0.31 J/m², as the mean of its two sides.", "The remaining notes are on the crystal's structure and ground state.", "The ground state's bands, in r²SCAN+rVV10, touch or overlap only slightly, and that functional can close a real gap."]}, "run_times": {"this_property": ["The learned potential PET-OMat, first guess at the structure, which DFT may not use (6 atoms): 6 s on 4 vCPUs (Intel Xeon).", "The learned potential PET-OMat, screening and relaxations of candidate slabs, 3 runs (at most 128 atoms): from 30 s (1 face) to 97 s (12 faces) on 16 vCPUs, summing to 2.7 min.", "r²SCAN+rVV10 relaxation in a fixed cell, 5 runs (cell with vacuum): from 26 s (12 atoms, 60 k-points, 7 steps) to 98 s (36 atoms, 30 k-points, 6 steps) on 16 vCPUs (AMD EPYC), summing to 3.9 min.", "r²SCAN+rVV10 single point, 9 runs: from 15 s (6 atoms, 1,344 k-points) to 97 s (36 atoms, 56 k-points, cell with vacuum) on 16 vCPUs (AMD EPYC), summing to 4.9 min.", "r²SCAN+rVV10 single point with band energies, 5 runs (cell with vacuum): from 20 s (12 atoms, 126 k-points, bands at 26 k-points) to 1.9 min (36 atoms, 56 k-points, bands at 21 k-points) on 16 vCPUs (AMD EPYC), summing to 4.2 min.", "Together these used 4.2 vCPU-hours.", "These runs were for 5 cuts of its faces together."]}}